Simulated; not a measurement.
{"molecule": "PhNO2", "what": "The cross section and rate for the ionisation of nitrobenzene by electrons, with its polarisability, in the gas", "formula": "C6H5NO2", "smiles": "[O-][N+](=O)c1ccccc1", "about": "Each species is calculated as one molecule in vacuum, in its lowest form found. Molecules are chosen to fill series, and some have never been made.", "series": ["The ions of the benzenes PhX, in the gas"], "method": {"structure": "The lowest form found of the neutral, a singlet, from starts that the learned potential OrbMol-v2 proposed. It was relaxed in ωB97X-D3(BJ), in PySCF.", "cross_section": "The binary-encounter-Bethe (BEB) model of Kim and Rudd (Phys. Rev. A 50, 3954), a formula with no fitted constant, on the binding and kinetic energies of Hartree–Fock orbitals from PySCF 2.15.1. Those are in def2-TZVP. The level with the largest share (100%) of the orbital that ωB97X-D3(BJ)'s ion lacks is moved to ωB97M-V's vertical ionisation energy, as is any that lies above that, and the others keep Hartree–Fock's energies, which are often too deep. The rates depend strongly on those levels, so they're rougher than the peak. It's the total over all the ions that a collision gives, but leaves out excitation followed by autoionisation. Orbitals of like energies are listed together.", "on_G₀W₀'s_levels": "The same sum, on ωB97X-D3(BJ)'s orbitals in that basis, with their binding energies from PySCF's G₀W₀ (density-fitted, by analytic continuation), and with no level moved. Each estimates a band of the photoelectron spectrum, without spin–orbit coupling, though beyond about 20 eV a real band often breaks up into satellites. Levels that DFT puts deeper than 40 eV only keep DFT's energies, and are marked so. A level's make-up is Löwdin's, in the free atoms' orbitals.", "dipole_and_polarisability": "ωB97M-V without its VV10 term, in PySCF, with all electrons in x2c-TZVPPall and diffuse functions. The polarisability is the electronic part alone, from the dipole in small static fields."}, "checks_against_measurements": ["On 13 measured peak cross sections of main-group molecules (etchants, CO2 and halides of Si, Ga, Ge and Sn), BEB on Hartree–Fock's levels is off by a mean of 1.54 Å² (20.6%), and it misses the limits that were set beforehand (20% in values, 50% in their differences, and 85% of those with the right sign). Its mean signed error is -9.8%, and its largest is 3.71 Å². Its differences between related molecules are 38% off, and 10 of the 11 that are clearly not zero have the right sign. On those 13, BEB on G₀W₀'s levels is off by 22.7%, and misses the limits too. On 7 more (alcohols, oxides of nitrogen and C2H2), which are too few to judge, the two are off by 12.5% and 20.6%, or 16.1% and 19.5% with a rough value for SiMe4.", "The rates, and the cross sections away from the peak, aren't checked.", "On 240 measured photoelectron bands up to 20 eV, of 50 small closed-shell molecules with no metal (matched in order), G₀W₀ is off by a mean of 0.24 eV (1.6%) and at most 1.0 eV, which passes the limit of 3% that was set beforehand. On 58 measured first bands of closed shells, many with heavy atoms, G₀W₀ is off by a mean of 0.15 eV (1.3%) and at most 0.5 eV, which passes the limit of 3% that was set beforehand. Radicals' aren't checked.", "On 16 measured polarisabilities (of hydrides, halides, three metallocenes and OsO4), ωB97M-V is off by a mean of 0.31 Å³ (3.6%), which passes the limit of 6% that was set beforehand, as do its trends. Its mean signed error is -2.2%, and its largest is 0.93 Å³. Its differences between related molecules are 11% off, and 23 of the 23 that are clearly not zero have the right sign."], "vertical_ionisation_energy_eV": {"ωB97M-V": 10.02, "PBE0-D3(BJ)": 9.97, "r²SCAN-D4": 9.8, "B2GP-PLYP-D3(BJ)": 10.07, "CCSD(T)": 10.13}, "Hartree–Fock_orbitals_[binding_eV,kinetic_eV,electrons]": [[10.0, 28.4, 2, "moved to the ionisation energy"], [10.3, 30.8, 2], [12.4, 62.4, 2], [13.4, 63.2, 2], [13.5, 70.1, 2], [14.4, 38.1, 2], [14.6, 26.0, 2], [15.1, 39.6, 2], [16.9, 32.6, 2], [17.6, 34.9, 2], [17.9, 43.1, 2], [19.2, 35.1, 2], [19.7, 47.0, 2], [19.9, 67.1, 2], [21.3, 46.1, 2], [22.5, 56.8, 2], [23.5, 40.1, 2], [26.1, 54.7, 2], [28.6, 42.7, 2], [29.7, 47.6, 2], [32.6, 41.3, 2], [38.3, 77.0, 2], [43.9, 68.8, 2], [306.9, 435.9, 12], [431.3, 602.3, 2], [560.5, 794.5, 4]], "BEB_cross_section_Å²": {"12 eV": 0.505, "15 eV": 1.59, "20 eV": 4.2, "30 eV": 8.9, "50 eV": 13.5, "70 eV": 14.9, "100 eV": 14.9, "200 eV": 12.4, "500 eV": 7.53, "1000 eV": 4.64}, "its_peak": {"eV": 85, "Å²": 15.1}, "BEB_rate_coefficient_for_Maxwellian_electrons_m³_per_s": {"kT = 2 eV": {"value": 2.7e-16, "with_the_methods'_highest_and_lowest_ionisation_energies": [2.6e-16, 2.9e-16]}, "kT = 3 eV": {"value": 2.3e-15, "with_the_methods'_highest_and_lowest_ionisation_energies": [2.2e-15, 2.4e-15]}, "kT = 5 eV": {"value": 1.6e-14, "with_the_methods'_highest_and_lowest_ionisation_energies": [1.6e-14, 1.6e-14]}, "kT = 10 eV": {"value": 8.9e-14, "with_the_methods'_highest_and_lowest_ionisation_energies": [8.9e-14, 9e-14]}}, "on_G₀W₀'s_levels": {"G₀W₀_levels_[binding_eV,kinetic_eV,electrons,make-up]": [[10.1, 32.0, 4, "95% C 2p"], [11.3, 71.2, 2, "97% O 2p"], [11.6, 65.0, 4, "88% O 2p"], [13.2, 38.7, 2, "69% C 2p, 29% H 1s"], [13.4, 27.5, 2, "90% C 2p"], [13.7, 40.0, 2, "67% C 2p, 24% H 1s"], [15.4, 33.3, 2, "71% C 2p, 24% H 1s"], [15.9, 45.0, 2, "84% C 2p"], [16.0, 35.7, 2, "53% C 2p, 30% H 1s"], [17.3, 39.9, 2, "43% C 2p, 23% H 1s"], [17.5, 67.3, 2, "51% O 2p, 24% O 2s"], [17.8, 48.1, 2, "54% N 2p, 37% O 2p"], [18.8, 51.3, 2, "29% C 2p, 28% O 2p"], [19.7, 52.2, 2, "42% C 2p"], [20.6, 40.8, 2, "52% C 2p, 30% C 2s"], [22.5, 53.2, 2, "31% C 2p, 26% C 2s"], [24.5, 43.6, 2, "59% C 2s, 28% C 2p"], [25.3, 48.1, 2, "45% C 2s, 21% C 2p"], [27.6, 41.8, 2, "68% C 2s"], [32.1, 78.0, 2, "56% O 2s, 37% N 2p"], [37.6, 69.7, 2, "39% N 2s, 38% O 2s"], [280.7, 435.4, 12, "99% C 1s", "DFT's"], [399.0, 601.5, 2, "100% N 1s", "DFT's"], [523.9, 793.8, 4, "100% O 1s", "DFT's"]], "BEB_cross_section_Å²": {"12 eV": 0.576, "15 eV": 2.16, "20 eV": 5.48, "30 eV": 11.0, "50 eV": 16.0, "70 eV": 17.4, "100 eV": 17.3, "200 eV": 14.2, "500 eV": 8.53, "1000 eV": 5.23}, "its_peak": {"eV": 82, "Å²": 17.5}, "BEB_rate_coefficient_for_Maxwellian_electrons_m³_per_s": {"kT = 2 eV": 3.4e-16, "kT = 3 eV": 2.9e-15, "kT = 5 eV": 2e-14, "kT = 10 eV": 1.1e-13}, "agreement": "Its first level, at 10.07 eV, is 1% above ωB97M-V's vertical ionisation energy. Its peak is 16% above that on Hartree–Fock's levels, and its rate at kT = 3 eV is 28% above theirs."}, "in_ωB97M-V": {"dipole_moment_D": 4.52, "mean_polarisability_Å³": 12.9}, "atoms_in_ωB97X-D3(BJ)_Å": "O 0.000 0.000 0.000; N 0.524 1.005 0.432; O -0.073 1.959 0.885; C 2.005 1.071 0.407; C 2.716 -0.012 -0.101; C 4.108 0.057 -0.123; C 4.761 1.196 0.357; C 4.027 2.270 0.864; C 2.634 2.215 0.893; H 2.177 -0.886 -0.469; H 4.686 -0.783 -0.517; H 5.853 1.245 0.336; H 4.541 3.158 1.240; H 2.032 3.037 1.282", "run_times": ["ωB97X-D3(BJ) relaxations of a neutral species, with its vibrations, and its single points in four functionals and with spin–orbit coupling, and its ions at that structure, its Hartree–Fock orbitals and its dipole in small fields, in PySCF (14 atoms): 643 s on 8 vCPUs (Intel Xeon).", "ωB97X-D3(BJ) single points of a neutral and its cation, with the neutral's Hartree–Fock orbitals and G0W0 levels, in PySCF (14 atoms): 56 s on 8 vCPUs (Intel Xeon)."]}